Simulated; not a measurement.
{"formula": "Ba2InGaO5", "space_group": "Imma", "property": "point defect", "of": {"defect": "Mg on Ga's site"}, "method": {"name": "HSE06 supercell at one k-point, with the atoms held where r²SCAN left them after a search in PBEsol, and corrected for its size", "program": "VASP 6.6.1, with our DFT code for the band gap and the permittivities, and pydefect 0.10.1 for the correction", "known_error": "Only two deep acceptors' levels were checked, which were 0.06 and 0.13 eV deeper than measured; it binds localised holes less deeply than our study in r²SCAN, by up to 2 eV in the widest gaps."}, "notes": ["Charges from +1 to −1 were calculated, in a supercell of 90 atoms whose images lie 12.2 Å apart. There, at one mean-value k-point, away from Γ, VASP relaxed ten defect structures with PBEsol, and then, with r²SCAN, the best at each charge that the defect held. A relaxation stops, often at its first step in the second functional, once it is predicted to gain under 4 meV more in the first or 8 meV in the second, and that gain is counted. One that runs out of steps may have up to 50 meV left. The size correction (after Kumagai and Oba) uses a static permittivity of 14.2 to 20.0 by axis.", "This Mg has no valence electron left to give once the defect's charge is −1, so at +1 the further holes are on the host's atoms. Only the nearest neighbours are listed, so longer bonds may be left out.", "The remaining notes are on the crystal's structure and ground state.", "The gap of an oxide of Zn, Cd, In or tetravalent Sn in r²SCAN is often half the real one."], "caution": "Some of these results are doubtful; see the notes after them.", "values": {"host_band_gap_eV": 2.91, "stable_charges": null, "transition_levels": [{"charges": "+1/-1", "above_valence_band_eV": null, "below_conduction_band_eV": null}]}, "structure": {"cell": {"a": 5.939, "b": 15.535, "c": 6.136}, "sites": [["Ba", "8h", 0, 0.1191, 0.5057], ["In", "4a", 0, 0, 0], ["Ga", "4e", 0, 0.25, 0.0651], ["O", "4c", 0.25, 0.25, 0.25], ["O", "8g", 0.25, 0.0113, 0.25], ["O", "8h", 0, 0.1459, 0.9296]], "relaxed_in": "r²SCAN", "starting_structure": "a calculated one from the Materials Project"}, "ground_state": {"method": "r²SCAN", "program": "our DFT code", "energy_above_hull_meV_per_atom": 0, "magnetic_order": "none"}, "notes_on_the_results": {"notes": ["VASP then ran HSE06 on three of the defect's structures and on the perfect cell, with the atoms held. Those are the states that were stable in r²SCAN or might become so, and the hybrid hasn't tested any other charge. The valence-band top is the perfect cell's highest level, moved by r²SCAN's step from its k-point to the true top, and the gap of 2.9 eV is HSE06's by our DFT code.", "As the Fermi level rises through the gap, the defect's charge seems to go from +1 to −1. (+1/−1) isn't settled: at a charge of 0, the study in r²SCAN, with self-interaction taken out, traps its hole, and the hybrid binds it less than that study does, and by under 0.6 eV if at all, on a structure from that study. Whatever that state's energy, the charges +1 and −1 cross 0.14 eV above the valence-band top and 2.77 eV below the conduction-band bottom, so the acceptor level is at least that deep. The charge of +1 may not be stable at all, since the state at a charge of 0 may lie lower.", "Counting from the valence-band top, the study from r²SCAN's energies, in the same gap, has (0/−1) at 0.35 eV. That study's energy at a charge of 0 isn't plain r²SCAN's, whose self-interaction tends to spread a carrier. The trapped hole's energy is taken from its orbital, as calculated in the same structure without that carrier.", "At a charge of −1, it has 4 O at 1.92 Å, where Ga had 4 O at 1.82 to 1.87 Å. At a charge of +1, it has 4 O at 1.84 to 1.92 Å, where Ga had 4 O at 1.82 to 1.87 Å, and one O atom has moved 2.0 Å off its site, and two O have formed a bond of 1.57 Å.", "At a charge of +1, HSE06 leaves a force of 0.7 eV/Å, net of any in the perfect cell, on an atom, so that state might gain up to some tenths of an eV by relaxing. With self-interaction taken out, the study in r²SCAN traps a hole 0.35 eV from the valence-band top, at a charge of 0. Methods can differ by half an eV or more on such a carrier, even on one structure.", "These further numbers aren't settled. A state at a charge of 0 isn't counted, since a carrier is bound less than in r²SCAN with its self-interaction taken out. If it is counted, then by HSE06's own states, at +1, 0 and −1, (0/−1) lies 0.14 eV inside the valence band.", "No starting structure put a second hole into the first one's distortion, so a state with two may lie lower than any here, which would deepen its level or add one.", "HSE06 often makes so wide a gap too narrow, by a few tenths of an eV or, in the widest, by over 2 eV, so levels may lie further from one edge or both than is given, and one just inside the true gap may be missed.", "The remaining notes are on the crystal's structure and ground state.", "The crystal's relaxation began in space group Ima2 with 18 atoms in the primitive cell, and ended within 0.03 Å of the higher symmetry of space group Imma."]}, "run_times": {"this_property": ["Our DFT code, r²SCAN single point, 2 runs (18 atoms): 20 s (32 k-points) and 43 s (144 k-points) on 4 vCPUs (AMD EPYC).", "Our DFT code, HSE06 single point (18 atoms, 32 k-points): 62 s on 16 vCPUs (AMD EPYC).", "Our DFT code, r²SCAN single point with band energies (18 atoms, 64 k-points, bands at 4 k-points): 27 s on 4 vCPUs (AMD EPYC).", "Our DFT code, r²SCAN DFPT Γ-point phonons, permittivity and Born charges with their ground state (18 atoms, 64 k-points, further k-points of its own for the field's response): 2.1 min on 16 vCPUs (Intel Xeon).", "pydefect, finite-size charge corrections, 15 runs: 2 to 5 s each on 4 vCPUs (AMD EPYC), summing to 40 s.", "Its runs, timed or not, include those on the perfect crystal, and the semilocal search for the defect's structures."]}}